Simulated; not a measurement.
{"formula": "Mn7SiO12", "space_group": "I4_1/acd", "property": "relaxed structure and formation energy", "method": {"name": "r²SCAN+U (U = 1.7 eV on Mn)", "program": "dft", "known_error": "On oxides and halides with a U in our tests, it missed measured formation enthalpies by 0.03 eV per atom and volumes by 1% on average. Its competing phases and elements may have used any of our builds. Put on one zero, their energies agreed within 0.13 meV per atom in nine of ten, but about one magnetic run in fifty ended in another state."}, "notes": ["A learned potential took the relaxation's first steps, and DFT finished it. No distortion of lower symmetry was looked for, except any that an order of spins or orbitals brings, so the crystal may be unstable against one.", "The hull is built from a list of measured and predicted phases of these elements, in the same method. Most of those were relaxed by a learned potential and then loosely by DFT, which in a few left the potential's cell as it was.", "The energies of the metals with a U, and of O₂, F₂ and Cl₂, each have a shift that is fitted to measured formation enthalpies.", "A label such as Mn1 counts that element's sites, in the structure's order.", "The formation energy is relative to Mn's fitted energy, diamond Si and O₂'s fitted energy.", "Our list of phases has no other structure of this formula, so none was compared.", "In our tests on oxides of divalent Mn or Ni, the gap in r²SCAN with a U was mostly too narrow, by up to 1.8 eV.", "r²SCAN+U can choose the wrong magnetic order, or give one to a crystal that really has none."], "caution": "Some of these results are doubtful; see the notes after them.", "values": {"formation_energy_eV_per_atom": -2.225, "energy_above_hull_meV_per_atom": 0, "band_gap_eV": 0.57, "gap_is_direct": true, "least_direct_gap_eV": 0.57, "density_g_per_cm3": 4.77, "volume_Å3_per_atom": 10.51, "magnetic_order": "ferromagnetic", "kind_of_order_is_decided_in_this_method": true, "net_moment_μB_per_formula_unit": 29.0, "dimensions_of_bonding": 3, "is_polar": false, "nearest_neighbours_Å": {"Si–O": 1.62, "Mn–O": 1.87}, "neighbours": {"Mn1": "8 O (4 at 2.16 and 4 at 2.50 Å) [distorted MnO₈ cube]", "Mn2": "6 O (2 at 1.87, 2 at 2.04 and 2 at 2.21 Å) [MnO₆ octahedron, uneven bonds, angles 81 to 99°]", "Mn3 and Mn4": "6 O (4 at 1.93 to 1.99 and 2 at 2.25 to 2.28 Å)", "Si": "4 O at 1.62 Å [SiO₄ tetrahedron]", "O1": "1 Si at 1.62 Å and 3 Mn (1 at 2.04, 1 at 2.25 and 1 at 2.28 Å)", "O2": "4 Mn at 1.93 to 2.21 Å", "O3": "4 Mn (3 at 1.87 to 1.99 and 1 at 2.50 Å)"}, "shortest_distances_of_other_pairs_Å": {"Mn–Mn": 3.11, "Mn–Si": 3.33}, "lowest_mixture_of_other_formulas": [{"formula": "Mn2O3", "space_group": "Pbca", "share_of_atoms": 0.5, "formation_energy_eV_per_atom": -2.018, "structure_is_from": "the Materials Project"}, {"formula": "Mn3O4", "space_group": "I4_1/amd", "share_of_atoms": 0.35, "formation_energy_eV_per_atom": -2.061}, {"formula": "SiO2", "space_group": "P3_221", "share_of_atoms": 0.15, "formation_energy_eV_per_atom": -3.12, "structure_is_from": "the Materials Project"}], "energy_above_that_mixture_meV_per_atom": -27}, "measured": ["Measured at an unlisted temperature: a = 9.427 Å and c = 18.695 Å (Miletich et al., Physics and Chemistry of Minerals, 1998; COD 9006542). The relaxed volume is 1.2% larger. In the measured cell, the relaxed fractional coordinates put every atom within 0.03 Å of its measured place.", "The measured heat capacity is 19.04 J/(K·mol of atoms), at 298 K (assessed by Robie and Hemingway, U.S. Geological Survey Bulletin 2131, 1995).", "The measured standard entropy is 20.82 J/(K·mol of atoms), at 298 K (assessed by Robie and Hemingway, U.S. Geological Survey Bulletin 2131, 1995).", "Measured: density 4.8 g/cm³ (braunite).", "Measured: formation enthalpy -4260 kJ/mol (braunite, 298.15 K).", "Measured: formation enthalpy -4261 kJ/mol (braunite, powder, 298.15 K, phase equilibrium with third-law analysis).", "Measured: volume 10.19 Å³/atom (diffraction).", "Measured: volume 10.33 Å³/atom (diffraction)."], "structure": {"origin_choice": 2, "cell": {"a": 9.469, "c": 18.76}, "sites": [["Mn", "8b", 0, 0.25, 0.125], ["Mn", "16c", 0, 0, 0], ["Mn", "16e", 0.0344, 0, 0.25], ["Mn", "16f", 0.2326, 0.4826, 0.125], ["Si", "8a", 0, 0.25, 0.375], ["O", "32g", 0.0791, 0.1351, 0.9249], ["O", "32g", 0.1049, 0.1022, 0.6953], ["O", "32g", 0.144, 0.0738, 0.057]], "relaxed_in": "r²SCAN+U (U = 1.7 eV on Mn)", "before_relaxation": {"source": "a measured one from the Crystallography Open Database", "space_group": "I4_1/acd", "origin_choice": 2, "cell": {"a": 9.427, "c": 18.695}, "sites": [["Mn", "8b", 0, 0.25, 0.125], ["Mn", "16c", 0, 0, 0], ["Mn", "16e", 0.0337, 0, 0.25], ["Mn", "16f", 0.2326, 0.4826, 0.125], ["Si", "8a", 0, 0.25, 0.375], ["O", "32g", 0.078, 0.134, 0.9254], ["O", "32g", 0.105, 0.1003, 0.6961], ["O", "32g", 0.1452, 0.0734, 0.0568]]}}, "notes_on_the_results": {"notes": ["Through its 8 O, Mn1 shares edges with 12 Mn. Through their 6 O, Mn2 to Mn4 each share edges with 6 Mn, and corners with 4 Mn (Mn–O–Mn 120 to 131°) and 2 Si. Through its 4 O, Si shares corners with 12 Mn.", "The relaxed crystal is itself among the listed phases, and the Materials Project or the COD lists a sample in its space group.", "Occupations of the d shells' natural orbitals, out of 1 for each spin, with U = 1.7 eV on Mn: Mn1, majority 1.00 × 2, 0.99, 0.98, 0.94 and minority 0.10, 0.06, 0.04, 0.03, 0.02; Mn2, majority 1.00, 0.99 × 2, 0.98, 0.48 and minority 0.24, 0.13, 0.09, 0.07, 0.04; Mn3, majority 0.99 × 3, 0.98, 0.54 and minority 0.23, 0.12, 0.08, 0.05 × 2; Mn4, majority 0.99 × 3, 0.98, 0.52 and minority 0.23, 0.13, 0.08, 0.05 × 2.", "The electrons with a U may settle in several states, and this is the lowest that a search found in this cell.", "The band gap is direct, at a point near k = (0.45, 0.45, 0). Both edges of the gap belong to the majority spin. Here k is in the reciprocal axes of the conventional cell."]}, "run_times": {"relaxation_and_ground_state": ["The learned potential PET-OMat, first guess at the structure, which DFT may not use (80 atoms): 14 s on 4 vCPUs (AMD EPYC).", "r²SCAN+U single point, 6 runs (80 atoms, spin-polarised): from 19 s (9 k-points, light settings) to 2.0 min (4×4×4 k-mesh) on 16 vCPUs (Intel Xeon), summing to 5.5 min.", "r²SCAN+U search for the lowest filling of the orbitals, 2 runs (80 atoms, 9 k-points, spin-polarised, light settings): 46 to 68 s each on 16 vCPUs (Intel Xeon).", "r²SCAN+U relaxation (80 atoms, 3×3×3 k-mesh, spin-polarised, 6 steps): 1.9 min on 16 vCPUs (Intel Xeon).", "r²SCAN+U single point, 19 runs (spin-polarised): from 17 s (80 atoms, 3×3×3 k-mesh, light settings) to 2.7 min (160 atoms, 16 k-points, light settings) on 16 vCPUs (AMD EPYC), summing to 16 min.", "r²SCAN+U relaxation (80 atoms, 3×3×3 k-mesh, spin-polarised, 6 steps): 62 s on 16 vCPUs (AMD EPYC).", "r²SCAN+U single point with band energies, 3 runs (80 atoms, 75 k-points, spin-polarised): from 90 s (bands at 17 k-points) to 2.6 min (bands at 41 k-points) on 16 vCPUs, summing to 6.2 min.", "Together these used 8.6 vCPU-hours."]}}